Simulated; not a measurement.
{"formula": "CaYbNBr", "space_group": "R3m", "property": "refractive index and optical absorption", "method": {"name": "r²SCAN by independent particles, moved to HSE06's gap, without excitons, local fields, phonons or spin–orbit coupling", "program": "dft"}, "notes": ["Coordinates of k are in the reciprocal axes of the conventional cell.", "The remaining notes are on the crystal's structure and ground state.", "r²SCAN binds trivalent Yb too weakly, by about 0.6 eV for each Yb atom beyond its usual error, and divalent YbCl₂ by 0.4, in our tests against measurement.", "r²SCAN puts ytterbium's filled 4f states too high, so the real gap may be much wider than r²SCAN's."], "caution": "Some of these results are doubtful; see the notes after them.", "structure": {"cell": {"a": 3.66, "c": 20.568}, "sites": [["Ca", "3a", 0, 0, 0], ["Yb", "3a", 0, 0, 0.4524], ["N", "3a", 0, 0, 0.7296], ["Br", "3a", 0, 0, 0.2269]], "relaxed_in": "r²SCAN", "starting_structure": "a calculated one from the Open Quantum Materials Database"}, "values": {"refractive_index_at_589_nm": null, "onset_of_direct_absorption_at_1_per_μm_eV": null}, "ground_state": {"method": "r²SCAN", "program": "dft", "energy_above_hull_meV_per_atom": 32, "magnetic_order": "none"}, "notes_on_the_results": {"notes": ["The unshifted direct gap is under 0.15 eV. The dipoles grow as one over that gap, and a shift doesn't shrink them, so the absorption near the edge can be far too high. So none of the figures in these notes is given as a value.", "Optical spectrum by independent particles, in the DFT code with r²SCAN, without excitons, local fields, phonons or spin–orbit coupling. Every transition is moved up by 1.43 eV, which makes the least direct gap 1.55 eV, as in HSE06. The band gap in HSE06 is 1.52 eV, and without phonons nothing is absorbed between the two.", "The transition across r²SCAN's least direct gap, at the zone-boundary point k = (0, 0.5, 1), is weak: its Kane energy 2|p|²/m is 0.05 eV, as a mean over polarisations (0.08 across c and 0.00 along c). No transition at that point up to 3.0 eV higher has a mean Kane energy of 1 eV. But absorption is strong just above that gap, from transitions at other k-points, so this one doesn't describe the edge, which is given no Kane energy.", "Averaged over polarisations, absorption reaches 1 per μm (10⁴ cm⁻¹) at 1.55 eV, which is 0.03 eV above the band gap of 1.52 eV, and 10 per μm at 1.57 eV. At 589 nm (2.10 eV) it is 32 per μm.", "The polarisations' onsets lie close together: their spread, from where one reaches 1 per μm to where all do, is 0.03 eV.", "Up to 9 eV, the mean ε₂, smoothed by 0.1 eV, has peaks of 9.7 at 1.9 eV, 2.5 at 3.4 eV, 5.2 at 6.3 eV and 4.2 at 7.2 eV.", "With the ions held, the mean permittivity is 7.69 in the static limit, for a long-wave index of 2.77 and a birefringence of 0.124. At 589 nm the mean refractive index is 2.62 (2.59 across c and 2.69 along c), with a birefringence of 0.101. That photon's energy lies above the direct gap, so the index there is the real part of a complex one, and can change fast with the wavelength. The mean index doesn't rise from 656 nm to 486, where it is 3.13 and 1.96, so it has no Abbe number.", "Sunlight (AM1.5G) offers 28.3 mA/cm² above the band gap of 1.52 eV, of which a film 500 nm thick on a mirror, with no reflection at its front, absorbs 27.1. With only the radiative loss of a perfect absorber with that gap, the film's efficiency would be 30.5%.", "The shift exceeds the gap that it corrects, so the strength of the absorption near the edge is uncertain. r²SCAN misplaces the f levels of Yb, so the transitions from or to them are unreliable.", "The remaining notes are on the crystal's structure and ground state.", "Spin–orbit coupling takes the ground state's density of states at the Fermi level from 0.00 to 2.32 per eV per atom."], "on_the_method": {"known_error": "Our tests don't cover a spectrum that fails its checks."}}, "run_times": {"this_property": ["HSE06 single point with band energies (4 atoms, 256 k-points, bands at 2 k-points): 24 s on 16 vCPUs (AMD EPYC).", "r²SCAN single point with independent-particle optics (4 atoms, 400 k-points, 50 bands, k·p interpolation between the k-points): 52 s on 4 vCPUs (Intel Xeon).", "r²SCAN single point with independent-particle optics (4 atoms, 400 k-points, 1 k-point for the optics, 16 empty bands): 28 s on 4 vCPUs (Intel Xeon).", "Together these used 12 vCPU-minutes."]}}